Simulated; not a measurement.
{"what": "the O 1s and Al 2p XPS lines at a defect", "defect": "interstitial H", "place": "2.5 Å from the electrode's outer plane at interface 1", "stack": "amorphous Al₂O₃ between TiN(001) electrodes with 5.2 more O per nm²", "series": ["XPS lines: Interstitials at interface 1, in a stack of amorphous Al₂O₃ between TiN(001) electrodes with 5.2 more O per nm², by the element", "XPS lines: Interstitial H at the interface, for amorphous Al₂O₃ between electrodes, by the electrode"], "model": "The clean cell has 312 atoms and an area of 116 Å², with sides of 10.8 and 10.8 Å. It repeats the electrode and the oxide with no vacuum, so it's a shorted capacitor with two interfaces, whose outer planes of metal are 18.9 Å apart. The electrode is 5 atomic planes of rock-salt TiN(001). It has r²SCAN's lattice. The oxide has 6 O atoms beyond its formula for each interface. So thin a glass lies partly in layers along the electrodes. The learned potential PET-MAD melted the oxide and cooled it over 19 ps to its bulk's density, with springs that kept the electrode whole and the layers from mixing. r²SCAN took the lowest of 3 such stacks, tried 14 local disturbances on it (none of the last round lowered it by over 0.06 eV), and relaxed its atoms and period. It is one model, and a real interface has many structures. A barrier comes from a straight line through the oxide's inner potentials, extended towards the metal, though in a glass they can bend. ", "method": "XPS binding energies by ΔSCF in VASP 6.6.1, with plane waves to 420 eV and PAW potentials, in the meta-GGA r²SCAN, the meta-GGA LAK and the GGA PBEsol, each self-consistent. A binding energy is the total energy with one core electron taken from one atom, less the ground state's, with the atoms held. The valence electrons relax about the hole. The hole is spherical and has no spin, and the other core electrons are frozen, so there are no multiplets, spin–orbit splittings, satellites or widths. The structures were relaxed beforehand in our DFT code's r²SCAN. The runs have the one k-point (¼, ¼, 0), 0.2 eV of Gaussian smearing and no spin. The electron goes to the Fermi level, so the cell stays neutral. The hole's periodic images are removed by this study's own model of a Gaussian charge between grounded plates, with the oxide's calculated optical permittivity. The metal's electrons screen the hole, partly on its own atom, whose gain is counted in the bands within about 1 eV of the Fermi level. Holes are made only in the metal and within about 5.5 Å of it, since in so small a cell a further one and its images can pull the oxide's conduction band down to the Fermi level. The defect has the lowest form that a search found near its site, from starts that were built by rule or proposed by learned potentials. It's named as it was built, and its bonds show what it became. Only a few of the added and near atoms have a hole. Most near ones were picked for a bond to an added atom or for the largest change of their potential in our DFT code, so they aren't typical. The Fermi level sets its charge. Its own images are removed by that model too, with the static permittivity and a charge that is fitted to the far atoms' levels. The PAW files are Al_GW, H, N, O and Ti_sv. Where mixing didn't settle, a run went on by direct minimisation, and any error from FEXCP is that first try's.", "known_errors": "Against measurements, this study's HSE06 values (r²SCAN's at metals) were off on average by 0.32 eV (28.4%) in 55 shifts of atoms at interfaces or defects (with the right sign in 50 of the 51 of 0.3 eV or more), 0.33 eV (12.1%) in 16 shifts between layers (with the right sign in 16 of the 16 of 0.3 eV or more) and 0.42 eV (42% of a typical shift of 1 eV) in 38 lines counted from another element's or from a metal's Fermi level. Our marks are 25% with nine right signs in ten for each of the first two groups, and 0.5 eV for the third. By those, the first misses. Without GeO₂'s values, whose miss led us to change Ge's PAW file, the first group was 0.29 eV (26.6%) off, and the first misses. 49 more measured values have no calculated one. A measured peak's assignment to a bonding is itself often inferred, and some were measured on another shell, as Ga's and Ge's 3d. Of the shifts in the first two groups, O's 12 were 0.50 eV (32.1%) off. As a test of the frozen core, HSE06's shifts between gas molecules were set against all-electron ΔSCF in PySCF: O 1s was, on average over 15 shifts, 0.02 eV (1%) off; Al 2p was, on average over 2 shifts, 0.15 eV (12%) off. The oxide's binding energies include this model's interface dipole, and are probably too high: against 18 measurements, such stacks' barriers for electrons in our DFT code's HSE06 were 0.8 eV off on average (25%) with oxidised interfaces and 1.3 eV (42%) with stoichiometric ones, mostly too low. In r²SCAN, in two stacks on Ru, a 4 × 4 mesh of k-points lowered the metal's line by 0.12 to 0.13 eV, which can be most of a metal atom's shift, and six of the oxide's by up to 0.06 eV (6% of a shift of 1 eV). In four stacks, twice the area moved eight of the oxide's lines by −0.07 to +0.12 eV. It raised most those whose hole draws part of an electron into the oxide, as happens where the barrier is low. ", "conventions": "A shift is positive where the binding energy is higher, and counts from a layer's mean line in the clean stack: O 1s and Al 2p from that of the amorphous Al₂O₃. A mean line is that of the layer's regular inner atoms, with their mean initial state and the mean screening of up to three of them. In the oxide they are those 3 to 5.5 Å from the metal, which screens them more than it would a thick film, and so unevenly that this zero is uncertain by a few tenths of an eV. A shift's initial-state part is that of the core's Kohn–Sham level in the ground state, and its final-state part is the rest, which comes from how the hole is screened. Each binding energy is calculated as a difference from the same line in a gas, and put on an absolute scale by the measured O 1s at 539.9 eV in H₂O (as given in Huang, J. Chem. Theory Comput., 20, 7990, 2024) and Al 2p at 79.33 eV in Al(C₅H₇O₂)₃ (as given in Schaaf, Lawrence Berkeley Laboratory preprint LBL-4176, 1975, on an old scale that is probably about 0.2 eV low). A shift uses no measured value. Bader charges are our DFT code's, in r²SCAN, without the hole. Atoms keep their numbers in the clean stack. A depth counts from the plane that divides two layers, which an interface's own atoms can lie on either side of. Added atoms follow the last. A change is an atom's binding energy with the defect, less its own in the clean stack. Places in Å count from the defect's centre, with z across the layers.", "mean_lines_of_the_clean_stack": [{"line": "Al 2p", "layer": "amorphous Al₂O₃", "inner_atoms": 20, "of_which_a_hole_counts_in_the_mean": 3, "shift_eV": "the zero", "Al 2p binding energy from the Fermi level, eV": {"r²SCAN": 74.41, "LAK": 74.45, "PBEsol": 74.41}, "standard_deviation_of_their_initial_state_shifts_in_PBEsol_eV": 0.33, "part of the line that is screening by the other layers, in the continuum model, eV": -0.52}, {"line": "O 1s", "layer": "amorphous Al₂O₃", "inner_atoms": 29, "of_which_a_hole_counts_in_the_mean": 3, "shift_eV": "the zero", "O 1s binding energy from the Fermi level, eV": {"r²SCAN": 530.75, "LAK": 530.79, "PBEsol": 530.82}, "standard_deviation_of_their_initial_state_shifts_in_PBEsol_eV": 0.58, "part of the line that is screening by the other layers, in the continuum model, eV": -0.48}], "the_same_atoms_in_the_clean_stack": [{"atom": "O305", "place": "3.7 Å into the amorphous Al₂O₃ from the electrode's outer plane at interface 1", "bonds_angstrom": {"Al294": 1.813, "Al139": 1.843, "Al212": 1.858}, "bond_angles_degrees": [94, 114, 148], "bader_charge": -1.69, "O 1s shift, eV": {"r²SCAN": -1.16, "LAK": -1.21, "PBEsol": -1.07}, "parts_of_PBEsol's_shift_eV": {"initial_state": -0.93, "final_state": -0.14}, "O 1s binding energy from the Fermi level, eV": {"r²SCAN": 529.59, "LAK": 529.58, "PBEsol": 529.75}, "its_gain_of_electrons_with_the_hole_in_r²SCAN": 0.0}, {"atom": "Al139", "place": "3.8 Å into the amorphous Al₂O₃ from the electrode's outer plane at interface 1", "bonds_angstrom": {"O134": 1.814, "O242": 1.838, "O305": 1.843, "O269": 1.911, "O178": 1.929}, "bader_charge": 2.6, "Al 2p shift, eV": {"r²SCAN": -0.54, "LAK": -0.53, "PBEsol": -0.53}, "parts_of_PBEsol's_shift_eV": {"initial_state": -0.48, "final_state": -0.05}, "Al 2p binding energy from the Fermi level, eV": {"r²SCAN": 73.87, "LAK": 73.92, "PBEsol": 73.88}, "its_gain_of_electrons_with_the_hole_in_r²SCAN": 0.0}], "with_the_defect": [{"place": "2.5 Å into the amorphous Al₂O₃ from the electrode's outer plane at interface 1", "new_bonds_angstrom": {"O305–H313": 1.0}, "atoms_with_a_hole": [{"atom": "O305", "which": "bonded to the added H", "place": "3.5 Å into the amorphous Al₂O₃ from the electrode's outer plane at interface 1", "bonds_angstrom": {"H313": 0.997, "Al294": 1.906, "Al212": 1.958, "Al139": 2.092}, "bader_charge": -1.54, "O 1s shift, eV": {"r²SCAN": 1.13, "LAK": 1.16, "PBEsol": 1.05}, "parts_of_PBEsol's_shift_eV": {"initial_state": 1.01, "final_state": 0.04}, "O 1s binding energy from the Fermi level, eV": {"r²SCAN": 531.88, "LAK": 531.95, "PBEsol": 531.88}, "its_gain_of_electrons_with_the_hole_in_r²SCAN": 0.0, "change_eV": {"r²SCAN": 2.29, "LAK": 2.37, "PBEsol": 2.13}, "parts_of_PBEsol's_change_eV": {"initial_state": 1.94, "final_state": 0.19}}, {"atom": "Al139", "which": "2.1 Å from the defect's centre", "place": "3.8 Å into the amorphous Al₂O₃ from the electrode's outer plane at interface 1", "bonds_angstrom": {"O134": 1.776, "O178": 1.831, "O242": 1.846, "O269": 1.862, "O305": 2.092}, "bader_charge": 2.6, "Al 2p shift, eV": {"r²SCAN": 0.28, "LAK": 0.3, "PBEsol": 0.24}, "parts_of_PBEsol's_shift_eV": {"initial_state": 0.28, "final_state": -0.04}, "Al 2p binding energy from the Fermi level, eV": {"r²SCAN": 74.69, "LAK": 74.75, "PBEsol": 74.65}, "its_gain_of_electrons_with_the_hole_in_r²SCAN": 0.0, "change_eV": {"r²SCAN": 0.82, "LAK": 0.83, "PBEsol": 0.77}, "parts_of_PBEsol's_change_eV": {"initial_state": 0.76, "final_state": 0.01}}], "near_atoms_angstrom": {"H313": [0.0, 0.0, 0.0], "O305": [-0.39, -0.04, 0.92], "O242": [1.4, 0.25, -0.61], "Al139": [1.68, 0.12, 1.21], "Al294": [-1.92, -1.15, 0.69], "O185": [-0.79, -2.21, -0.39], "Al212": [-1.39, 1.64, 1.03], "Ti123": [1.14, 0.2, -2.35], "O233": [-1.5, 2.03, -0.72], "O207": [0.4, 2.34, 1.24], "O134": [1.77, -1.65, 1.33], "N120": [-0.99, -0.23, -2.63], "Al135": [0.57, -2.79, 0.64], "O198": [-2.62, 0.38, 1.4], "O149": [-3.16, -0.73, -0.63], "Ti110": [-0.64, -2.26, -2.37], "O269": [1.39, 0.58, 2.99]}, "PBEsol's initial-state changes of the near atoms' lines, with no hole, eV": {"O305 1s": 1.94, "O242 1s": 0.35, "Al139 2p": 0.76, "Al294 2p": 0.48, "O185 1s": 0.03, "Al212 2p": 0.43, "Ti123 2p": 0.41, "O233 1s": 0.03, "O207 1s": 0.18, "O134 1s": 0.38, "N120 1s": 0.12, "Al135 2p": 0.2, "O198 1s": 0.34, "O149 1s": 0.05, "Ti110 2p": 0.02, "O269 1s": 0.38}}], "agreement_of_the_functionals_on_the_changes": {"margin": 0.1, "all methods": {"on_each_atom's_sign": {"agree": 2, "disagree": 0}, "on_each_pair's_order": {"agree": 1, "disagree": 0}}, "LAK against r²SCAN": {"on_each_atom's_sign": {"agree": 2, "disagree": 0}, "on_each_pair's_order": {"agree": 1, "disagree": 0}, "mean_difference": 0.045, "mean_absolute_difference_as_percent_of_the_mean_size": 2.9, "mean_absolute_difference_in_changes_between_atoms_as_percent_of_their_mean_size": 4.8}, "PBEsol against r²SCAN": {"on_each_atom's_sign": {"agree": 2, "disagree": 0}, "on_each_pair's_order": {"agree": 1, "disagree": 0}, "mean_difference": -0.105, "mean_absolute_difference_as_percent_of_the_mean_size": 6.8, "mean_absolute_difference_in_changes_between_atoms_as_percent_of_their_mean_size": 7.5}}, "median minutes for one hole on 32 CPUs, with each functional starting from the last one's orbitals": {"PBEsol": 9.6, "r²SCAN": 7.2, "LAK": 4.0}, "run_times": ["single points of the ground state in VASP, in PBEsol, then r²SCAN, then LAK, 2 runs (312 to 313 atoms): 1,322 to 1,956 s each on 32 vCPUs (AMD EPYC).", "single points with a core hole in VASP, in PBEsol, then r²SCAN, then LAK, 10 runs (312 to 313 atoms): 826 to 1,557 s each on 32 vCPUs (AMD EPYC, Intel Xeon)."]}